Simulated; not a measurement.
{"property": "formation energy and charge levels of a defect in a 2D semiconductor or insulator", "host": "monolayer arsenene (buckled honeycomb)", "formula": "As", "defect": "O on a site of As", "symbol": "O_As", "series": ["Atoms on a site of As, in monolayer arsenene, with what is put in changing", "Monolayers with O on the site of an atom, with the host changing"], "method": "Plane-wave PAW DFT in our DFT code, on a free-standing monolayer that repeats only in its plane, with no symmetry and no vibrations. r²SCAN+rVV10 made 77 rough relaxations in a cell of 32 sites at one k-point, from different sites, remade bonds, random moves and net spins, and from the lowest neutral shapes among 120 relaxations in the learned potential PET-MAD and in another. r²SCAN+rVV10 relaxed the lowest few at each charge in the main cell of 72 sites at Γ, and HSE06, which has no dispersion here, relaxed the lowest few of those, and each charge's shape at the next. r²SCAN+rVV10 also tried HSE06's lowest. rev-vdW-DF2 relaxed only r²SCAN+rVV10's lowest, or failing that HSE06's. Each of these three functionals has its own lattice, which is held. Forces were brought under 0.025 eV/Å. The charges from −2 to +2 were tried. The screened hybrid is a single point on HSE06's structure. It is r²SCAN with a share of exact exchange that follows the sheet's calculated screening, from 8% at short range to 100% at long range. Spin–orbit coupling is only in the values that name it, which are single points with any moment along the normal. Each listed charge's lowest state in the main cell was tested by our DFT code's search for lower electronic states. A charged cell is corrected to a lone defect by our own form of the dielectric-slab correction (after Komsa and others, Phys. Rev. X 4, 031044), with r²SCAN+rVV10's static polarisabilities and the far atoms' potentials.", "lab_check_and_known_error": "This kind missed its lab check for levels, sites and ionisation energies, and passed it for the type of doping. The levels were measured by tunnelling in Mo and W dichalcogenides on substrates, while these sheets are free, and are themselves uncertain by 0.1 to 0.35 eV. With spin–orbit shifts added, HSE06's one-electron levels missed 21 measured depths by 0.30 eV on average (14% of the gap, against a mark of 10%), mostly by being shallower, and ordered 87% of clearly different pairs rightly. Its charge transition levels missed 12 by 0.29 eV (15%), the screened hybrid's by 0.27 (14%), and both ordered only 55% rightly. HSE06 had the measured type of doping in 24 of 26 cases, and the site, shape or spin in 10 of 14, some of them measured on thicker crystals, and two hosts' ionisation energies missed by 3% on average. Before doubtful measurements were set aside those were 25 of 29, 10 of 15 and, for three hosts, 6%. No formation energy was checked against a measurement. In r²SCAN+rVV10, and mostly in Mo and W dichalcogenides, a cell about twice as large moved formation energies and levels by 0.02 eV on average (under 1% of the mean energy or gap), though a shallow carrier's can move by 0.2. In that functional VASP repeated 49 formation energies to 0.02 eV on average (0.7% of their mean size), and 99 levels to under 0.01 eV (0.3% of the gap). In 59 cases from across this kind, a search with three times the starts found an HSE06 state that was over 0.1 eV lower (4% of a typical gap) at 10 of 195 charges, by up to 0.85 eV, though at none in a Mo or W dichalcogenide.", "definitions": "A defect counts as named while its guests stay near their sites and no other atom leaves its own by most of a bond. Other defects of the same atoms, such as swaps, weren't searched in full. Charge transition levels are thermodynamic, between the lowest shapes and spins found at each charge, and include the weakly screened energy of charging a sheet in vacuum. Of the band gaps, only the screened hybrid's and G₀W₀'s have that energy too, so a level just beyond another method's edge (a negative depth) can be inside a free sheet's gap. The screened hybrid's depths can be a few tenths of an eV too large, as its gap is mostly wider than G₀W₀'s and lacks spin–orbit coupling. A substrate or a dielectric would narrow the gap, and make donors and acceptors shallower. A carrier spreads over the cell if its mean weight on the outer half of the atoms is over 60% of that on all. A charge that is only such a carrier isn't counted, and a method that doesn't hold a charge has no value for its levels. A defect that is positive at mid-gap acts as a donor, and one that is negative as an acceptor, while a neutral one may still be a deep trap. There two charges are given where a level lies within 0.1 eV, and a neutral defect's spread carrier counts as given up. The screening length is 2π times the in-plane polarisability. One-electron levels are Kohn–Sham eigenvalues above that method's valence band, aligned by the far atoms with no charge correction. They're among the ten bands on either side of the last filled one, less those that spread over the cell. Without spin or spin–orbit coupling each holds two electrons. HSE06's solid reservoirs have r²SCAN+rVV10's cells, which are scaled to its own minimum unless they hold layers, chains or molecules. In a limit that is rich in one of the host's elements, the monolayer sets the other's, and no further compound is considered. A method in which the monolayer is unstable against its elements has no such limits. Heights count from the bent sheet, and nearest atoms are in Å from the defect's middle, with z along the normal. Moments are Hirshfeld's. A small v is a vacancy.", "notes": ["At the charge +2, r²SCAN+rVV10 didn't hold a further hole at the defect.", "In r²SCAN+rVV10 the level to the charge -2 lies well inside the conduction band, and isn't listed.", "In HSE06 the charge +1 is stable over less than 0.15 eV, which is within the method's error."], "host_values": {"lattice_constants_Å": {"HSE06": [3.566], "r²SCAN+rVV10": [3.562], "rev-vdW-DF2": [3.593]}, "bonds_in_HSE06_Å": {"As–As": [2.47]}, "band_gap_eV": {"HSE06": 2.27, "screened hybrid": 3.08, "r²SCAN+rVV10": 1.92, "rev-vdW-DF2": 1.56, "r²SCAN+rVV10 with spin–orbit coupling": 1.8, "G₀W₀ from r²SCAN, on HSE06's structure": 3.05}, "valence_band_from_the_vacuum_eV": {"HSE06": -5.86, "screened hybrid": -6.29, "r²SCAN+rVV10": -5.67, "rev-vdW-DF2": -5.49, "r²SCAN+rVV10 with spin–orbit coupling": -5.54}, "static_screening_length_in_r²SCAN+rVV10_Å": 25.6}, "formation_energy_when_neutral_eV": {"caution": "Some of these results are doubtful; see the notes after them.", "from O₂ gas and solid As (R-3m)": {"HSE06": -0.06, "r²SCAN+rVV10": -0.34, "rev-vdW-DF2": -0.47}, "with As from the monolayer itself": {"HSE06": -0.09, "r²SCAN+rVV10": -0.25, "rev-vdW-DF2": -0.34}, "notes_on_the_results": {"caution": ["The defect overlaps its images, so this value depends on the cell's size. In r²SCAN+rVV10 it moves by +0.15 eV from Γ to the zone's boundary."]}}, "charge_with_the_Fermi_level_at_mid_gap": {"HSE06": "0", "screened hybrid": "0", "r²SCAN+rVV10": "0", "rev-vdW-DF2": "0"}, "charges_stable_within_the_gap": {"HSE06": [1, 0, -1], "screened hybrid": [1, 0, -1]}, "charge_transition_levels": [{"transition": "(+1/0)", "from_the_vacuum_eV": {"HSE06": -5.8, "screened hybrid": -5.92, "r²SCAN+rVV10": -5.8, "rev-vdW-DF2": -5.59, "r²SCAN+rVV10 with spin–orbit coupling": -5.8}, "above_the_valence_band_eV": {"HSE06": 0.06, "screened hybrid": 0.38, "r²SCAN+rVV10": -0.13, "rev-vdW-DF2": -0.1, "r²SCAN+rVV10 with spin–orbit coupling": -0.25}, "below_the_conduction_band_eV": {"HSE06": 2.22, "screened hybrid": 2.71, "r²SCAN+rVV10": 2.05, "rev-vdW-DF2": 1.66, "r²SCAN+rVV10 with spin–orbit coupling": 2.05}}, {"transition": "(0/-1)", "from_the_vacuum_eV": {"HSE06": -4.07, "screened hybrid": -4.1, "r²SCAN+rVV10": -4.12, "rev-vdW-DF2": -4.24, "r²SCAN+rVV10 with spin–orbit coupling": -4.12}, "above_the_valence_band_eV": {"HSE06": 1.78, "screened hybrid": 2.2, "r²SCAN+rVV10": 1.54, "rev-vdW-DF2": 1.25, "r²SCAN+rVV10 with spin–orbit coupling": 1.42}, "below_the_conduction_band_eV": {"HSE06": 0.49, "screened hybrid": 0.89, "r²SCAN+rVV10": 0.37, "rev-vdW-DF2": 0.31, "r²SCAN+rVV10 with spin–orbit coupling": 0.38}}], "agreement_of_the_methods": "HSE06, r²SCAN+rVV10 and rev-vdW-DF2 agree on the sign of the formation energy from the elements, and span 0.41 eV, or 87% of the largest. HSE06, screened hybrid, r²SCAN+rVV10 and rev-vdW-DF2 agree on its charge at mid-gap. From the vacuum, the 4 functionals' (+1/0) levels span 0.33 eV, or 15% of HSE06's gap. From the vacuum, the 4 functionals' (0/-1) levels span 0.17 eV, or 7% of HSE06's gap.", "states": [{"charge": 1, "method": "HSE06", "net_spin_μB": 0, "structure": "One O lies 0.66 Å inwards from a site of As, with 3 As at 2.02 Å.", "Bader_charges_e": ["O -1.14"], "one_electron_levels_in_the_gap_eV": {"HSE06": ["1.18: empty, 89% on As, 11% on O"], "r²SCAN+rVV10 with spin–orbit coupling": ["0.62 (×2): empty"]}, "charge_correction_eV": 0.7, "nearest_atoms": ["O 0.00 0.00 -0.01", "As 0.00 1.88 -0.74", "As -1.63 -0.94 -0.74", "As 1.63 -0.94 -0.74", "As -1.75 2.97 0.66", "As 1.75 2.97 0.66", "As 1.70 -3.00 0.67", "As -3.45 0.03 0.66", "As -1.70 -3.00 0.66", "As 3.45 0.03 0.67"], "next_states_found": [{"higher_by_eV": {"HSE06": 0.08}, "net_spin_μB": 0, "structure": "One O lies 0.60 Å inwards and 0.47 Å sideways from a site of As, with 2 As at 1.85 Å. From it, that site's other neighbours are 1 As at 3.28 Å. Around a taken site of As, As–As has closed from 3.57 to 3.10 Å. Of the host's atoms, these have drawn together: As–As from 3.57 to 2.60 Å. The sheet bends by 0.3 Å across the cell."}]}, {"charge": 0, "method": "HSE06", "net_spin_μB": 1, "structure": "One O lies 0.45 Å inwards and 0.55 Å sideways from a site of As, with 2 As at 1.84 Å. From it, that site's other neighbours are 1 As at 3.18 Å. Around a taken site of As, As–As has closed from 3.57 to 3.07 Å. The sheet bends by 0.2 Å across the cell.", "largest_moments_μB": ["As 0.67"], "Bader_charges_e": ["O -1.19"], "one_electron_levels_in_the_gap_eV": {"HSE06": ["1.55: down, empty, 95% on As, 5% on O"], "r²SCAN+rVV10 with spin–orbit coupling": ["1.04: empty"]}, "nearest_atoms": ["O 0.00 0.00 0.19", "As -1.24 -1.05 -0.67", "As 0.29 1.60 -0.67", "As 2.53 -1.46 -1.06", "As -1.35 2.82 0.72", "As -3.12 -0.24 0.72", "As 2.18 2.61 0.67", "As -1.17 -3.19 0.67", "As 2.31 -3.32 0.49", "As 4.03 -0.34 0.49", "As -3.17 1.83 -0.63"]}, {"charge": -1, "method": "HSE06", "net_spin_μB": 0, "structure": "One O lies 0.24 Å inwards and 0.66 Å sideways from a site of As, with 2 As at 1.84 Å. From it, that site's other neighbours are 1 As at 3.43 Å. Around a taken site of As, As–As has closed from 3.57 to 3.01 Å. The sheet bends by 0.2 Å across the cell.", "Bader_charges_e": ["O -1.19"], "one_electron_levels_in_the_gap_eV": {"HSE06": ["1.10: filled, 97% on As"], "r²SCAN+rVV10 with spin–orbit coupling": ["0.92 (×2): filled"]}, "charge_correction_eV": 0.72, "nearest_atoms": ["O 0.00 0.00 0.46", "As -1.08 -1.12 -0.53", "As 0.43 1.49 -0.53", "As 2.60 -1.50 -1.20", "As -1.25 2.77 0.77", "As -3.02 -0.30 0.77", "As 2.30 2.57 0.77", "As -1.08 -3.27 0.78", "As 2.39 -3.28 0.43", "As 4.04 -0.43 0.43", "As -3.05 1.76 -0.57"]}], "run_times": ["r²SCAN+rVV10 single point in our DFT code (32 atoms): 14 s on 4 vCPUs (AMD EPYC).", "r²SCAN+rVV10 rough relaxations of the search, up to eight in turn, in our DFT code, 18 runs (32 atoms): 65 to 2,021 s each on 4 vCPUs (AMD EPYC, Intel Xeon).", "relaxations with a learned potential, and not DFT (32 atoms): 7 s on one shared H100.", "relaxations with the learned potential PET-MAD, and not DFT (32 atoms): 105 s on 16 vCPUs (AMD EPYC).", "r²SCAN+rVV10 single point in our DFT code, 5 runs (72 atoms): 27 to 57 s each on 16 vCPUs (AMD EPYC, Intel Xeon).", "r²SCAN+rVV10 relaxation in our DFT code, 9 runs (72 atoms): 80 to 640 s each on 16 vCPUs (AMD EPYC, Intel Xeon).", "HSE06 single point in our DFT code (72 atoms): 10 s on one H200.", "HSE06 relaxation in our DFT code, 8 runs (72 atoms): 10 to 41 s each on one H200.", "HSE06 search for a lower electronic state in our DFT code, 3 runs (72 atoms): 30 to 37 s each on one H200.", "HSE06 search for a lower electronic state in our DFT code (72 atoms): 1,415 s on 32 vCPUs (Intel Xeon).", "r²SCAN+rVV10 search for a lower electronic state in our DFT code, 3 runs (72 atoms): 78 to 231 s each on 16 vCPUs (AMD EPYC, Intel Xeon).", "screened hybrid single point in our DFT code (72 atoms): 25 s on one H100.", "screened hybrid single point with a search for a lower electronic state in our DFT code, 3 runs (72 atoms): 34 to 73 s each on one H200.", "rev-vdW-DF2 single point in our DFT code (72 atoms): 40 s on 16 vCPUs (Intel Xeon).", "rev-vdW-DF2 relaxation with a search for a lower electronic state in our DFT code, 3 runs (72 atoms): 100 to 239 s each on 16 vCPUs (AMD EPYC, Intel Xeon).", "r²SCAN+rVV10 spin–orbit single point in our DFT code (72 atoms): 17 s on one H200.", "r²SCAN+rVV10 spin–orbit single point with a search for a lower electronic state in our DFT code, 3 runs (72 atoms): 12 to 22 s each on one H200."]}